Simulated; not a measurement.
{"property": "formation energy and charge levels of a defect in a 2D semiconductor or insulator", "host": "monolayer MoTe₂ (2H)", "formula": "MoTe2", "defect": "Ta on a site of Te", "symbol": "Ta_Te", "series": ["Atoms on a site of Te, in monolayer MoTe₂, with what is put in changing", "Monolayers with Ta on the site of an anion, with the host changing"], "method": "Plane-wave PAW DFT in our DFT code, on a free-standing monolayer that repeats only in its plane, with no symmetry and no vibrations. r²SCAN+rVV10 made 87 rough relaxations in a cell of 36 sites at one k-point, from different sites, remade bonds, random moves and net spins, and from the lowest neutral shapes among 120 relaxations in a learned potential. The search had no starts from the learned potential PET-MAD. In 3,051 other cases its starts gave a neutral form over 0.1 eV (4% of a typical gap) below the other first starts' in 1.0%, and such a form of another defect in 2.4%. That test covered only neutral states. r²SCAN+rVV10 relaxed the lowest few at each charge in the main cell of 108 sites at Γ, and HSE06, which has no dispersion here, relaxed the lowest few of those, and each charge's shape at the next. r²SCAN+rVV10 also tried HSE06's lowest. rev-vdW-DF2 relaxed only r²SCAN+rVV10's lowest, or failing that HSE06's. Each of these three functionals has its own lattice, which is held. Forces were brought under 0.025 eV/Å. The charges from −2 to +2 were tried. The screened hybrid is a single point on HSE06's structure. It is r²SCAN with a share of exact exchange that follows the sheet's calculated screening, from 5% at short range to 100% at long range. Spin–orbit coupling is only in the values that name it, which are single points with any moment along the normal. Each listed charge's lowest state in the main cell was tested by our DFT code's search for lower electronic states. A charged cell is corrected to a lone defect by our own form of the dielectric-slab correction (after Komsa and others, Phys. Rev. X 4, 031044), with r²SCAN+rVV10's static polarisabilities and the far atoms' potentials. The large cell has 243 sites.", "lab_check_and_known_error": "This kind missed its lab check for levels, sites and ionisation energies, and passed it for the type of doping. The levels were measured by tunnelling in Mo and W dichalcogenides on substrates, while these sheets are free, and are themselves uncertain by 0.1 to 0.35 eV. With spin–orbit shifts added, HSE06's one-electron levels missed 21 measured depths by 0.30 eV on average (14% of the gap, against a mark of 10%), mostly by being shallower, and ordered 87% of clearly different pairs rightly. Its charge transition levels missed 12 by 0.29 eV (15%), the screened hybrid's by 0.27 (14%), and both ordered only 55% rightly. HSE06 had the measured type of doping in 24 of 26 cases, and the site, shape or spin in 10 of 14, some of them measured on thicker crystals, and two hosts' ionisation energies missed by 3% on average. Before doubtful measurements were set aside those were 25 of 29, 10 of 15 and, for three hosts, 6%. No formation energy was checked against a measurement. In r²SCAN+rVV10, and mostly in Mo and W dichalcogenides, a cell about twice as large moved formation energies and levels by 0.02 eV on average (under 1% of the mean energy or gap), though a shallow carrier's can move by 0.2. In that functional VASP repeated 49 formation energies to 0.02 eV on average (0.7% of their mean size), and 99 levels to under 0.01 eV (0.3% of the gap). In 59 cases from across this kind, a search with three times the starts found an HSE06 state that was over 0.1 eV lower (4% of a typical gap) at 10 of 195 charges, by up to 0.85 eV, though at none in a Mo or W dichalcogenide.", "definitions": "A defect counts as named while its guests stay near their sites and no other atom leaves its own by most of a bond. Other defects of the same atoms, such as swaps, weren't searched in full. Charge transition levels are thermodynamic, between the lowest shapes and spins found at each charge, and include the weakly screened energy of charging a sheet in vacuum. Of the band gaps, only the screened hybrid's and G₀W₀'s have that energy too, so a level just beyond another method's edge (a negative depth) can be inside a free sheet's gap. The screened hybrid's depths can be a few tenths of an eV too large, as its gap is mostly wider than G₀W₀'s and lacks spin–orbit coupling. A substrate or a dielectric would narrow the gap, and make donors and acceptors shallower. A carrier spreads over the cell if its mean weight on the outer half of the atoms is over 60% of that on all. A charge that is only such a carrier isn't counted, and a method that doesn't hold a charge has no value for its levels. A defect that is positive at mid-gap acts as a donor, and one that is negative as an acceptor, while a neutral one may still be a deep trap. There two charges are given where a level lies within 0.1 eV, and a neutral defect's spread carrier counts as given up. The screening length is 2π times the in-plane polarisability. One-electron levels are Kohn–Sham eigenvalues above that method's valence band, aligned by the far atoms with no charge correction. They're among the ten bands on either side of the last filled one, less those that spread over the cell. Without spin or spin–orbit coupling each holds two electrons. HSE06's solid reservoirs have r²SCAN+rVV10's cells, which are scaled to its own minimum unless they hold layers, chains or molecules. In a limit that is rich in one of the host's elements, the monolayer sets the other's, and no further compound is considered. A method in which the monolayer is unstable against its elements has no such limits. Heights count from the bent sheet, and nearest atoms are in Å from the defect's middle, with z along the normal. Moments are Hirshfeld's. A small v is a vacancy.", "notes": ["In r²SCAN+rVV10 the level to the charge +2 lies well inside the valence band, and isn't listed."], "host_values": {"lattice_constants_Å": {"HSE06": [3.512], "r²SCAN+rVV10": [3.54], "rev-vdW-DF2": [3.538]}, "bonds_in_HSE06_Å": {"Mo–Te": [2.7]}, "band_gap_eV": {"HSE06": 1.57, "screened hybrid": 1.9, "r²SCAN+rVV10": 1.17, "rev-vdW-DF2": 1.11, "r²SCAN+rVV10 with spin–orbit coupling": 1.04, "G₀W₀ from r²SCAN, on HSE06's structure": 1.67}, "valence_band_from_the_vacuum_eV": {"HSE06": -5.22, "screened hybrid": -5.4, "r²SCAN+rVV10": -5.08, "rev-vdW-DF2": -5.08, "r²SCAN+rVV10 with spin–orbit coupling": -4.95}, "static_screening_length_in_r²SCAN+rVV10_Å": 67.6, "carriers_trapped_by_the_perfect_sheet": {"about": "In the same cells and methods, the sheet with no defect was searched for a pair of holes or of electrons that traps itself, from joined atoms and broken bonds, and in HSE06 for a single carrier, from a few distortions. A positive depth means that they are lower trapped than in the band, and a negative one that the state is metastable. No barrier to trapping was calculated, and none of this was checked against a measurement.", "states": [{"carriers": "an electron", "structure_in_HSE06": "No bond is made or broken. The largest moment is 0.78 μB, on Mo.", "transition": "(0/-1)", "below_the_conduction_band_eV": {"HSE06": -0.06, "screened hybrid": 0.02}}, {"carriers": "two electrons", "structure_in_HSE06": "No bond is made or broken. The largest moment is 0.80 μB, on Mo.", "transition": "(0/-2)", "below_the_conduction_band_eV": {"HSE06": -0.33, "screened hybrid": -0.24}}]}, "formation_energy_eV_per_formula_unit": {"HSE06": -1.0, "r²SCAN+rVV10": -0.66, "rev-vdW-DF2": -0.53}}, "formation_energy_when_neutral_eV": {"from bcc Ta and solid Te (P3_121)": {"HSE06": 3.5, "r²SCAN+rVV10": 3.67, "rev-vdW-DF2": 3.57, "r²SCAN+rVV10 in the large cell": 3.66}, "on the two limits": "They are lower bounds, since a guest's own compounds with the host's elements may form first, which can raise them by several eV.", "Mo-rich, with Ta from bcc Ta": {"HSE06": 3.0, "r²SCAN+rVV10": 3.34, "rev-vdW-DF2": 3.31}, "Te-rich, with Ta from bcc Ta": {"HSE06": 3.5, "r²SCAN+rVV10": 3.67, "rev-vdW-DF2": 3.57}}, "charge_with_the_Fermi_level_at_mid_gap": {"HSE06": "0", "screened hybrid": "+1 or 0", "r²SCAN+rVV10": "+1 or 0", "rev-vdW-DF2": "+1 or 0"}, "charges_stable_within_the_gap": {"HSE06": [1, 0, -1], "screened hybrid": [1, 0, -1]}, "charge_transition_levels": [{"transition": "(+1/0)", "from_the_vacuum_eV": {"HSE06": -4.57, "screened hybrid": -4.47, "r²SCAN+rVV10": -4.57, "rev-vdW-DF2": -4.45, "r²SCAN+rVV10 with spin–orbit coupling": -4.56, "r²SCAN+rVV10 in the large cell": -4.57}, "above_the_valence_band_eV": {"HSE06": 0.65, "screened hybrid": 0.93, "r²SCAN+rVV10": 0.51, "rev-vdW-DF2": 0.63, "r²SCAN+rVV10 with spin–orbit coupling": 0.38, "r²SCAN+rVV10 in the large cell": 0.51}, "below_the_conduction_band_eV": {"HSE06": 0.92, "screened hybrid": 0.97, "r²SCAN+rVV10": 0.67, "rev-vdW-DF2": 0.48, "r²SCAN+rVV10 with spin–orbit coupling": 0.66, "r²SCAN+rVV10 in the large cell": 0.67}}, {"transition": "(0/-1)", "from_the_vacuum_eV": {"HSE06": -4.06, "screened hybrid": -4.03, "r²SCAN+rVV10": -4.11, "rev-vdW-DF2": -4.19, "r²SCAN+rVV10 with spin–orbit coupling": -4.09, "r²SCAN+rVV10 in the large cell": -4.12}, "above_the_valence_band_eV": {"HSE06": 1.16, "screened hybrid": 1.37, "r²SCAN+rVV10": 0.97, "rev-vdW-DF2": 0.89, "r²SCAN+rVV10 with spin–orbit coupling": 0.85, "r²SCAN+rVV10 in the large cell": 0.96}, "below_the_conduction_band_eV": {"HSE06": 0.41, "screened hybrid": 0.54, "r²SCAN+rVV10": 0.2, "rev-vdW-DF2": 0.22, "r²SCAN+rVV10 with spin–orbit coupling": 0.19, "r²SCAN+rVV10 in the large cell": 0.21}}, {"transition": "(-1/-2)", "from_the_vacuum_eV": {"HSE06": -3.33, "screened hybrid": -3.29, "r²SCAN+rVV10": -3.34, "rev-vdW-DF2": -3.33, "r²SCAN+rVV10 with spin–orbit coupling": -3.32, "r²SCAN+rVV10 in the large cell": -3.35}, "above_the_valence_band_eV": {"HSE06": 1.89, "screened hybrid": 2.11, "r²SCAN+rVV10": 1.74, "rev-vdW-DF2": 1.75, "r²SCAN+rVV10 with spin–orbit coupling": 1.62, "r²SCAN+rVV10 in the large cell": 1.72}, "below_the_conduction_band_eV": {"HSE06": -0.32, "screened hybrid": -0.21, "r²SCAN+rVV10": -0.56, "rev-vdW-DF2": -0.65, "r²SCAN+rVV10 with spin–orbit coupling": -0.59, "r²SCAN+rVV10 in the large cell": -0.55}, "notes_on_the_results": {"caution": ["In HSE06 and the screened hybrid the perfect sheet's own level for trapped electrons is deeper than this one or within 0.2 eV of it, so in this step the defect holds them little better, if at all."]}}], "agreement_of_the_methods": "HSE06, r²SCAN+rVV10 and rev-vdW-DF2 agree on the sign of the formation energy from the elements, and span 0.17 eV, or 5% of the largest. HSE06, screened hybrid, r²SCAN+rVV10 and rev-vdW-DF2 agree on its charge at mid-gap, though a level lies close to there. From the vacuum, the 4 functionals' (+1/0) levels span 0.12 eV, or 8% of HSE06's gap. From the vacuum, the 4 functionals' (0/-1) levels span 0.16 eV, or 10% of HSE06's gap. From the vacuum, the 4 functionals' (-1/-2) levels span 0.05 eV, or 3% of HSE06's gap.", "states": [{"charge": 1, "method": "HSE06", "net_spin_μB": 0, "structure": "One Ta lies 0.15 Å inwards from a site of Te, with 3 Mo at 2.55 Å and 7 Te at 3.40 (×6) and 3.64 Å.", "Bader_charges_e": ["Ta +0.80"], "one_electron_levels_in_the_gap_eV": {"HSE06": ["1.53: empty, 44% on Mo, 39% on Te, 17% on Ta"], "r²SCAN+rVV10 with spin–orbit coupling": ["0.96 (×2): empty", "1.02 (×2): empty"]}, "charge_correction_eV": 0.67, "nearest_atoms": ["Ta 0.00 0.00 1.52", "Mo 0.00 -1.90 -0.18", "Mo 1.64 0.95 -0.18", "Mo -1.65 0.95 -0.18", "Te 3.39 -0.02 1.69", "Te -1.68 2.95 1.69", "Te 1.71 -2.93 1.69", "Te 1.68 2.95 1.69", "Te -1.71 -2.93 1.69", "Te -3.39 -0.02 1.69", "Te 0.00 0.00 -2.11"], "next_states_found": [{"higher_by_eV": {"HSE06": 0.07}, "net_spin_μB": 0, "structure": "One Ta lies 0.58 Å inwards from a site of Te, with 3 Mo at 2.59 Å and 7 Te at 2.84, 3.51 (×5) and 3.53 Å."}]}, {"charge": 0, "method": "HSE06", "net_spin_μB": 1, "structure": "One Ta lies 0.61 Å inwards and 0.47 Å sideways from a site of Te, with 4 Mo at 2.55 (×2), 2.73 and 3.74 Å and 5 Te at 2.83, 3.08, 3.10 and 3.64 (×2) Å.", "largest_moments_μB": ["Mo 0.50", "Mo 0.47", "Mo -0.08", "Mo 0.08"], "Bader_charges_e": ["Ta +0.91"], "one_electron_levels_in_the_gap_eV": {"HSE06": ["0.30: up, filled, 67% on Mo, 27% on Te, 6% on Ta", "1.35: up, empty, 69% on Mo, 19% on Te, 12% on Ta", "1.49: up, empty, 39% on Mo, 32% on Te, 29% on Ta", "1.27: down, empty, 64% on Mo, 27% on Te, 9% on Ta", "1.36: down, empty, 67% on Mo, 19% on Te, 14% on Ta", "1.51: down, empty, 35% on Mo, 33% on Te, 32% on Ta"], "r²SCAN+rVV10 with spin–orbit coupling": ["0.27: filled", "0.78: empty", "0.88 (×2): empty", "1.01 (×2): empty"]}, "nearest_atoms": ["Ta 0.00 0.00 1.11", "Mo 0.49 -2.12 -0.22", "Mo -1.58 1.49 -0.22", "Mo 2.15 1.24 -0.04", "Te 0.30 0.17 -1.70", "Te -3.01 0.24 1.75", "Te -1.29 -2.74 1.75", "Te 3.81 0.18 1.78", "Te 2.06 3.21 1.78", "Te 2.18 -2.85 1.74", "Te -1.37 3.31 1.74", "Mo -3.07 -1.79 -0.06"], "next_states_found": [{"higher_by_eV": {"HSE06": 0.16}, "net_spin_μB": 1, "structure": "One Ta lies 0.15 Å inwards from a site of Te, with 3 Mo at 2.54 (×2) and 2.56 Å and 7 Te at 3.35 (×2), 3.37 (×2), 3.42 (×2) and 3.66 Å."}]}, {"charge": -1, "method": "HSE06", "net_spin_μB": 0, "structure": "One Ta lies 0.64 Å inwards and 0.59 Å sideways from a site of Te, with 4 Mo at 2.50, 2.54, 2.76 and 3.65 Å and 4 Te at 2.83, 2.91, 3.08 and 3.68 Å.", "Bader_charges_e": ["Ta +0.89"], "one_electron_levels_in_the_gap_eV": {"HSE06": ["0.08: filled, 68% on Mo, 28% on Te, 5% on Ta", "0.47: filled, 66% on Mo, 27% on Te, 7% on Ta", "1.44: empty, 71% on Mo, 19% on Te, 10% on Ta"], "r²SCAN+rVV10 with spin–orbit coupling": ["0.39 (×2): filled", "0.94 (×2): empty"]}, "charge_correction_eV": 0.61, "nearest_atoms": ["Ta 0.00 0.00 1.09", "Mo 0.80 -1.99 -0.19", "Mo -1.53 1.54 -0.22", "Mo 2.17 1.29 -0.03", "Te 0.37 0.24 -1.71", "Te -1.16 -2.60 1.70", "Te -2.98 0.36 1.78", "Te 2.13 3.25 1.78", "Te 3.88 0.19 1.74", "Te -1.30 3.38 1.72", "Te 2.36 -2.83 1.78", "Mo -3.06 -1.64 -0.03", "Te -1.26 -2.72 -1.82"]}, {"charge": -2, "method": "HSE06", "net_spin_μB": 1, "structure": "One Ta lies 0.63 Å inwards and 0.54 Å sideways from a site of Te, with 4 Mo at 2.51 (×2), 2.74 and 3.86 Å and 3 Te at 2.85 and 2.98 (×2) Å.", "largest_moments_μB": ["Mo 0.89", "Mo 0.13", "Mo 0.13", "Mo -0.10", "Mo -0.10", "Mo 0.09", "Mo -0.09"], "Bader_charges_e": ["Ta +0.87"], "one_electron_levels_in_the_gap_eV": {"HSE06": ["0.13: up, filled, 60% on Mo, 35% on Te, 6% on Ta", "0.16: up, filled, 58% on Mo, 29% on Te, 13% on Ta", "0.46: up, filled, 65% on Mo, 30% on Te, 6% on Ta", "0.63: up, filled, 65% on Mo, 27% on Te, 7% on Ta", "0.18: down, filled, 57% on Mo, 29% on Te, 14% on Ta", "0.36: down, filled, 55% on Mo, 33% on Te, 11% on Ta", "0.60: down, filled, 63% on Mo, 29% on Te, 7% on Ta"], "r²SCAN+rVV10 with spin–orbit coupling": ["0.09 (×2): filled", "0.12: filled", "0.22: filled", "0.40: filled", "0.46: filled", "0.66: filled"]}, "charge_correction_eV": 2.55, "nearest_atoms": ["Ta 0.00 0.00 1.10", "Mo 0.73 -2.03 -0.19", "Mo -1.39 1.65 -0.19", "Mo 2.16 1.25 -0.04", "Te 0.36 0.21 -1.71", "Te -1.21 -2.66 1.70", "Te -2.91 0.29 1.70", "Te 2.08 3.25 1.75", "Te 3.85 0.18 1.75", "Te 2.30 -2.85 1.77", "Te -1.32 3.42 1.77", "Mo -3.19 -1.84 -0.03"], "next_states_found": [{"higher_by_eV": {"HSE06": 0.31}, "net_spin_μB": 3, "structure": "One Ta lies 0.60 Å inwards and 0.50 Å sideways from a site of Te, with 3 Mo at 2.56 (×2) and 2.81 Å and 5 Te at 2.84, 2.99 (×2) and 3.62 (×2) Å."}]}], "lowest_neutral_shapes_of_the_search": [{"method": "r²SCAN+rVV10, roughly, in the small cell", "above_the_lowest_eV": 0.0, "net_spin_μB": 1, "structure": "One Ta lies 0.61 Å inwards and 0.50 Å sideways from a site of Te, with 4 Mo at 2.55 (×2), 2.77 and 3.72 Å and 5 Te at 2.84, 3.09 (×2) and 3.64 (×2) Å."}, {"method": "r²SCAN+rVV10, roughly, in the small cell", "above_the_lowest_eV": 0.21, "net_spin_μB": 1, "structure": "One Ta lies 0.14 Å inwards and 0.06 Å sideways from a site of Te, with 3 Mo at 2.56 Å and 7 Te at 3.37 (×2), 3.41 (×2), 3.43, 3.49 and 3.66 Å."}, {"method": "r²SCAN+rVV10, roughly, in the small cell", "above_the_lowest_eV": 0.37, "net_spin_μB": 1, "structure": "One Ta lies 0.15 Å inwards and 0.39 Å sideways from a site of Te, with 3 Mo at 2.54 (×2) and 2.57 Å and 5 Te at 3.15 (×2), 3.41 (×2) and 3.65 Å."}, {"method": "r²SCAN+rVV10, roughly, in the small cell", "above_the_lowest_eV": 1.15, "net_spin_μB": 1, "structure": "One Mo lies 0.43 Å from the sheet's middle plane, in a hollow, with 1 Ta at 2.54 Å, 3 Mo at 2.56, 2.79 and 3.41 Å and 6 Te at 2.64, 2.72, 2.82, 2.99, 3.03 and 3.19 Å. One Ta lies 1.05 Å along the normal and 1.17 Å sideways from a site of Mo, with 3 Mo at 2.54, 2.72 and 3.05 Å and 4 Te at 2.74, 2.83 (×2) and 3.01 Å. From it, that site's other neighbours are 2 Te at 3.90 and 4.61 Å. A site of Te is empty, and around it Mo–Mo is 3.04 Å, against 3.54 Å in the perfect sheet. Those two sites are 2.72 Å apart. Of the host's atoms, these have drawn together: Mo–Mo from 3.54 to 3.04 Å. The sheet bends by 0.2 Å across the cell."}], "run_times": ["r²SCAN+rVV10 single point in our DFT code (36 atoms): 14 s on 4 vCPUs (AMD EPYC).", "r²SCAN+rVV10 rough relaxations of the search, up to eight in turn, in our DFT code, 18 runs (36 atoms): 101 to 3,807 s each on 4 vCPUs (AMD EPYC 9755).", "relaxations with a learned potential, and not DFT (36 atoms): 5 s on one shared H100.", "r²SCAN+rVV10 single point in our DFT code, 6 runs (108 atoms): 43 to 252 s each on 16 vCPUs (AMD EPYC, AMD EPYC 9755).", "r²SCAN+rVV10 relaxation in our DFT code, 13 runs (108 atoms): 139 to 1,005 s each on 16 vCPUs (AMD EPYC 9755, Intel Xeon 6975P-C).", "HSE06 single point in our DFT code (108 atoms): 14 s on one H100.", "HSE06 relaxation in our DFT code, 14 runs (108 atoms): 16 to 77 s each on one H100.", "HSE06 search for a lower electronic state in our DFT code, 5 runs (108 atoms): 54 to 95 s each on one H100.", "r²SCAN+rVV10 search for a lower electronic state in our DFT code, 4 runs (108 atoms): 681 to 1,067 s each on 16 vCPUs (AMD EPYC 9755, Intel Xeon 6975P-C).", "screened hybrid single point in our DFT code (108 atoms): 31 s on one H200.", "screened hybrid single point with a search for a lower electronic state in our DFT code, 4 runs (108 atoms): 54 to 177 s each on one H100.", "rev-vdW-DF2 single point in our DFT code (108 atoms): 26 s on 16 vCPUs (AMD EPYC).", "rev-vdW-DF2 relaxation with a search for a lower electronic state in our DFT code, 4 runs (108 atoms): 143 to 546 s each on 16 vCPUs (AMD EPYC 9755, Intel Xeon 6975P-C).", "r²SCAN+rVV10 spin–orbit single point in our DFT code (108 atoms): 15 s on one H200.", "r²SCAN+rVV10 spin–orbit single point with a search for a lower electronic state in our DFT code, 4 runs (108 atoms): 25 to 60 s each on one H100.", "r²SCAN+rVV10 single point in our DFT code (243 atoms): 141 s on 32 vCPUs (AMD EPYC).", "r²SCAN+rVV10 relaxation in our DFT code, 4 runs (243 atoms): 26 to 62 s each on one H100."]}